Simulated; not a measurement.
{"fragment": "Co(CO)4", "formula": "CoC4O4", "covered_by": "Co*, 24 in the cell, or 20.5 a nm²", "face": "CoSi(100)", "about": "Part of a network of reactions for the thermal atomic layer deposition of CoSi on itself. The slab was cut from the crystal at rev-vdW-DF2's lattice (a = 4.419 Å), and is 7.5 Å thick, with its lowest 50% of atoms held and Co and Si outermost. In rev-vdW-DF2 it had the lowest surface energy, by only 1 to 3%, of 29 endings of 6 low-index faces that aren't polar, each in its smallest cell, at chemical potentials midway between those of the film's equilibria with its two neighbouring solids. In rev-vdW-DF2's tests of this slab with Cl, CO and an adatom, a finer k-mesh than the energies' moved an energy of adsorption by up to 0.008 eV (0.5%), a wider cell (where the site was the same) by 0.005 eV (0.3%), and more held layers by 0.01 eV (0.7%), where the percentages are of those energies' mean size. The clean slab has no moment in rev-vdW-DF2, but r²SCAN+rVV10 has a magnetic state that is 20 meV an atom lower, which isn't used.", "method": "Plane-wave PAW DFT in our DFT code. rev-vdW-DF2 made the structures and vibrations, from starts that learned potentials proposed, and r²SCAN+rVV10, optB88-vdW and RPBE are single points on those structures. optB88-vdW is close kin to rev-vdW-DF2, so their agreement shows little. RPBE has no dispersion, so it binds large fragments too weakly, to the slab and to each other. A star marks what is adsorbed. Energies are electronic, with no zero-point energy unless they say so. PET-MAD ran with D3 dispersion. The slab is Co48Si48, with its lowest 48 atoms held, in a cell of 1.17 nm² by 27.5 Å, with a dipole correction. Its k-mesh is 2×2 shifted for structures and 3×3 for energies, which are extrapolated from a Gaussian smearing of 0.2 eV. Each energy had a search for lower electronic states. rev-vdW-DF2's also tested for a magnet, and the other methods have spin only where it found one. In a bond or a structure the slab's atoms are marked (s) and the layer's (l), and z is from the slab's highest atom under the layer alone. Atoms count as bonded within 1.22 times the sum of their covalent radii plus 0.1 Å, and hollows of different stacking aren't told apart. Wavenumbers are with the slab held still, so by the reduced mass the stretch of a bond to one of its atoms is too low, by up to about half where that atom is much the lighter. The layer is held still too, so the stretch of a heavy atom's bond to one of its light atoms can be several times too low. The layer serves as the surface. Its atoms stay near their places in the lowest arrangement found in which all touch the slab, and none of the slab's moves by over about 1.8 Å. Each energy is taken against that layer alone. Whatever the equation names is added to the whole layer. Whether such a layer would form, or last at a process's temperature, isn't tested here.", "the_layer_alone_in_rev-vdW-DF2": {"copies_by_their_bonds": {"Co to 1 Co and 1 Si": 12, "Co to 2 Co and 3 Si": 6, "Co to 3 Co and 2 Si": 6}, "contacts_of_bonding_length_between_copies": {"Co–Co": 72}}, "known_errors": ["Against 9 binding energies of H, O and small molecules on Ru, Rh and Ir, derived from measurements, the mean absolute error was 0.33 eV (29% of the mean size) in rev-vdW-DF2, 0.49 (43%) in r²SCAN+rVV10, 0.33 (29%) in optB88-vdW and 0.29 (25%) in RPBE. In rev-vdW-DF2, all of them were too strong. RPBE's error is mostly that of NH₃ and two alkanes, which it binds too weakly or not at all. In rev-vdW-DF2, 7 differences between them of over 0.2 eV (0.61 on average) were 25% off, and 100% had the right sign. So rev-vdW-DF2 missed our pass mark (0.2 eV and 25%, with differences under 50% off and 85% right in sign). Trends between faces are barely tested. No measured case had a halogen, a precursor or a large ligand, or was on Mo or a compound.", "In all 26 whole reactions that were checked against tabulated enthalpies (of metal halides, carbonyls and RuO₄), all four methods put the way from the gaseous precursor to the film too far uphill, by a mean 1.6 to 1.9 eV a molecule (47% to 57% of the mean size). Their spread doesn't show this error, and how it's shared among the steps is unknown.", "That check is of clean faces. Among spectators only two values were checked, water's binding among O on Ru and CO's barrier to burning among O on Rh (with 0.44 of a layer, against the measured 0.5), and the mean absolute error was 0.18 eV (20% of the mean size) in rev-vdW-DF2, 0.33 (37%) in r²SCAN+rVV10, 0.18 (21%) in optB88-vdW and 0.27 (30%) in RPBE. These are too few for a pass.", "A lower arrangement may exist. A fragment that is no step's reactant has seldom had such a start.", "Of 161 random states and tops on covered faces, a search twice as long from another seed found one lower by over 0.1 eV for 29 (18%), by 1.12 eV at most, and only a higher one for 25. It found one for 1 of the 2 that had none.", "In 14 random cases with no spin in the narrower cells, VASP's r²SCAN+rVV10 gave the saddles' heights over their two ends within 0.008 eV of this program's on average (1.0% of their mean size), and 0.04 eV at worst."], "search": "The learned potential PET-MAD relaxed 112 starts, and then 96 changes to the lowest. The starts brought the free molecule down onto the layer, and as that could bond its centre to the surface, 72 more were docked. Another learned potential relaxed the lowest again, with more starts. DFT relaxed 5 of the proposed structures.", "reaction": "Co(CO)4(g) → Co(CO)4*", "its_energy_eV": {"covered": {"rev-vdW-DF2": -4.56, "optB88-vdW": -4.3, "RPBE": -2.23, "signs": "agree"}}, "in_rev-vdW-DF2": {"bonded": "Co to 5 Co; C to 1 Co; C to 3 Co (×2); O to 1 Co; O to 2 Co", "bonds_to_the_slab_Å": {"Co1–Co(l)": [2.41, 2.5, 2.62, 2.65, 2.69], "C4–Co(l)": [1.83], "C6–Co(l)": [2.01, 2.02, 2.09], "O7–Co(l)": [1.95], "C8–Co(l)": [1.92, 2.05, 2.07], "O9–Co(l)": [2.04, 2.05]}, "own_bonds_Å": {"Co1–C2": 1.76, "C2–O3": 1.15, "Co1–C4": 1.98, "C4–O5": 1.18, "Co1–C6": 1.87, "C6–O7": 1.25, "Co1–C8": 1.88, "C8–O9": 1.3}, "bader_charge_e": -1.54, "bader_charges_e": {"Co1": 0.5, "C2": 0.99, "O3": -1.09, "C4": 0.73, "O5": -1.09, "C6": 0.34, "O7": -1.05, "C8": 0.19, "O9": -1.05}, "work_function_eV": {"the_layer_alone": 5.01, "with_it": 5.63}, "moment_of_the_cell_μB": {"the_layer_alone": 41.32, "with_it": 37.09}, "wavenumbers_cm-1": "36 57 65 112 129 150 168 205 225 277 306 313 326 338 394 400 406 421 447 495 504 533 560 1205 1422 1820 2038", "structure_Å": "Co1 0.00 0.00 3.49; C2 0.39 0.14 5.21; O3 0.65 0.23 6.32; C4 -1.93 -0.12 3.91; O5 -2.59 -0.30 4.87; C6 0.77 -1.69 3.26; O7 1.44 -2.49 3.94; C8 0.55 1.74 3.07; O9 0.34 2.89 3.65; Co(l) -0.88 -2.11 2.16; Co(l) 1.01 -0.93 1.41; Co(l) 2.21 0.88 2.23; Co(l) -0.08 1.40 1.28; Co(l) -1.96 0.12 2.09; Co(l) 1.58 -3.26 2.16; Co(l) 1.63 3.22 2.10; Co(l) -0.75 3.85 2.22"}, "notes": ["On the clean face it relaxed to Co(CO)2* + 2 CO*."], "doubts": ["Some of these results are doubtful; see the notes after them."], "notes_on_the_results": {"doubts": ["Co(CO)4* has a moment, but r²SCAN+rVV10 would make the whole slab a magnet. So that method ran without spin, and its energy includes rev-vdW-DF2's change with spin, of -3.94 eV.", "In rev-vdW-DF2 1 of 5 starts of Co(CO)4* didn't stay as they were. The lowest of those became Co(CO)3* + CO*, 0.07 eV above the given state, which may be short-lived.", "On PET-MAD 43 of 112 starts of Co(CO)4* broke up, so it may split as it lands. Its state is only the lowest that stayed whole.", "The layer alone has a moment, but r²SCAN+rVV10 would make the whole slab a magnet. So that method ran without spin, and its energy includes rev-vdW-DF2's change with spin, of -4.89 eV."]}, "run_times": ["a search for a fragment's layers with the learned potential PET-MAD (124 atoms): 4,373 s on 16 vCPUs (AMD EPYC).", "anneals by molecular dynamics, and relaxations with a learned potential, and not DFT (120 atoms): 119 s on one shared H100.", "relaxations with a learned potential, and not DFT, 2 runs (120 to 129 atoms): 2 to 57 s each on one shared H100.", "rev-vdW-DF2 relaxation of a slab in our DFT code, 10 runs (120 to 129 atoms): 285 to 2,773 s each on 16 vCPUs (AMD EPYC, Intel Xeon).", "rev-vdW-DF2 single point on a slab in our DFT code, with a search for lower electronic states, 3 runs (120 to 129 atoms): 258 to 560 s each on 32 vCPUs (AMD EPYC).", "a search for a fragment's poses with the learned potential PET-MAD (129 atoms): 3,171 s on 16 vCPUs (AMD EPYC).", "r²SCAN+rVV10 single point on a slab in our DFT code, with a search for lower electronic states, 2 runs (120 to 129 atoms): 289 to 337 s each on 16 vCPUs (AMD EPYC).", "rev-vdW-DF2 single point on a slab in our DFT code, with a search for lower electronic states, 3 runs (120 to 129 atoms): 72 to 682 s each on 16 vCPUs (AMD EPYC, Intel Xeon).", "optB88-vdW single point on a slab in our DFT code, with a search for lower electronic states, 2 runs (120 to 129 atoms): 281 to 282 s each on 32 vCPUs (AMD EPYC).", "RPBE single point on a slab in our DFT code, with a search for lower electronic states, 2 runs (120 to 129 atoms): 314 to 720 s each on 32 vCPUs (AMD EPYC).", "rev-vdW-DF2 force constants of an adsorbate by finite differences in our DFT code, 2 runs (129 atoms): 1,791 to 2,146 s each on 16 vCPUs (Intel Xeon)."]}